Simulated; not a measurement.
{"formula": "La2Cu15Zn2", "space_group": "R-3m", "property": "orbital make-up of the electronic states", "method": {"name": "r²SCAN, with Löwdin's projections of the states", "program": "our DFT code", "known_error": "In our tests on 61 crystals, our DFT code and VASP agreed within 0.05 eV on a centre and 1 point on a share nine times in ten, but another choice of orbitals often changes a share by 10 to 60% of itself, and typically moves a centre by 0.1 eV, or by 0.3 for an early metal's d and 0.7 for a metal's p."}, "notes": ["Our DFT code projects the states on free atoms' orbitals, made orthogonal by Löwdin's method, and our own script averages over energy, so counts and shares are approximate.", "A shell's centre is the mean energy of the middle 80% of its filled states, over all its element's atoms, and its marks are the means around their 10% and 90% points. Its count includes its share of the bonds, so a formally empty shell has one too.", "In our tests against measurement (in arXiv:1505.05245 and arXiv:2007.11150), r²SCAN put the d states of Zn and Cd 1.6 to 3.2 eV too high.", "Energies are from the Fermi level, and states are counted down to −12 eV, or −17 for La 5d and Zn 3d. A shell may have gaps between its marks, so its centre is a mean and needn't be a level. Weight in a distant band can pull a mark far out, and the centre too.", "Densities of states are of both spins, and are converged to about 5%, except beside narrow peaks and in dips. Those at the Fermi level are averaged over about 0.1 eV, so beside a steep edge they take in its tail.", "The d shell of La is wide enough to take in part of the neighbours' states, so its weight in the filled states and at the Fermi level can be too high.", "The f shell of La is empty in the free atom, so its count is mixed in from other states, and its weight in the filled states and at the Fermi level depends much on the projection."], "caution": "Some of these results are doubtful; see the notes after them.", "values": {"filled_shells": {"La 5d": {"electrons_per_atom": 2.6, "centre_eV": -2.76, "lower_mark_eV": -5.7, "upper_mark_eV": -0.2}, "La 4f": {"electrons_per_atom": 0.2, "centre_eV": -2.36, "lower_mark_eV": -4.5, "upper_mark_eV": -0.3}, "Cu 3d": {"electrons_per_atom": 9.8, "centre_eV": -3.21, "lower_mark_eV": -4.5, "upper_mark_eV": -2.1}, "Zn 3d": {"electrons_per_atom": 10.0, "centre_eV": -7.7, "lower_mark_eV": -8.0, "upper_mark_eV": -7.1}}, "states_at_the_fermi_level_per_eV_per_atom": 0.53, "mean_states_per_eV_per_atom_in_ranges_from_the_fermi_level": {"−1.5 to 0 eV": 0.36, "−0.3 to 0 eV": 0.46, "0 to 0.3 eV": 0.63, "0 to 1.5 eV": 0.47}, "shares_at_the_fermi_level_percent": {"La 5d": 29, "Cu 3d": 20, "La 4f": 2, "the rest": 49}, "states_at_the_fermi_level_per_eV_per_atom_of_its_element": {"La 5d": 1.48, "La 4f": 0.085, "Cu 3d": 0.13, "Zn 3d": 0.009}}, "structure": {"cell": {"a": 8.611, "c": 12.644}, "sites": [["La", "6c", 0, 0, 0.3499], ["Cu", "9d", 0.5, 0, 0.5], ["Cu", "18f", 0.2916, 0, 0], ["Cu", "18h", 0.1638, 0.8362, 0.1776], ["Zn", "6c", 0, 0, 0.0993]], "relaxed_in": "r²SCAN", "starting_structure": "a calculated one from the Alexandria database"}, "ground_state": {"method": "r²SCAN", "program": "our DFT code", "energy_above_hull_meV_per_atom": 32, "magnetic_order": "none"}, "notes_on_the_results": {"notes": ["Within 1.5 eV of the Fermi level the density of states, per eV and atom and averaged over about 0.1 eV, is highest (0.65) at +0.15 eV. Within 1.5 eV of the Fermi level it is lowest (0.25) at −0.50 eV.", "The rest of the states lies in shells that aren't named, such as most elements' outer s, or in no orbital, as between the atoms. At the Fermi level it is so large that the named shells are a poor description. Most metals' empty p shells aren't projected on, so their neighbours' counts and shares take in part of that weight."]}, "run_times": {"this_property": ["Our DFT code, r²SCAN single point with density of states (19 atoms, 6×6×6 k-mesh, 10×10×10 k-mesh for the density of states): 61 s on 16 vCPUs (Intel Xeon)."]}}